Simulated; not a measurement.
{"formula": "C9H10N2S", "space_group": "P-1", "property": "effective masses", "method": {"name": "r²SCAN+rVV10 without spin–orbit coupling or phonons, as the bare bands' conductivity masses, averaged over each edge's carriers at 300 K", "program": "The DFT code and BoltzTraP2 26.3.1"}, "notes": ["A carrier's mass is the harmonic mean over directions.", "The distance to the next band is the least at one k-point, among the states within 0.1 eV of the edge.", "Values are capped at 50 mₑ. A heavier mass is only rough, and the interpolation's noise can make it far too light.", "Coordinates of k are in the reciprocal axes of the conventional cell.", "The remaining notes are on the crystal's structure and ground state.", "In a crystal of molecules, the gap in r²SCAN+rVV10 was typically 35 to 45% narrower than by G₀W₀ in our tests."], "caution": "Some of these results are doubtful; see the notes after them.", "values": {"electron_mass_mₑ": 2.5, "electron_masses_by_direction_mₑ": {"at 3° from [011]": 1.3, "at 16° from the normal to the bc plane": 2.9, "at 21° from [01−1]": 11}, "electron_density_of_states_mass_mₑ": 3.8, "effective_density_of_conduction_states_at_300_K_per_cm3": 1.9e+20, "conduction_bottom_at": "zone-boundary point k = (0.5, 0, 0.5)", "distance_to_the_next_conduction_band_eV": 0.2, "hole_mass_mₑ": 11, "hole_masses_by_direction_mₑ": {"at 2° from c": 4.8, "at 10° from a": 16, "at 10° from the normal to the ac plane": "over 50"}, "hole_density_of_states_mass_mₑ": 12, "effective_density_of_valence_states_at_300_K_per_cm3": 1e+21, "valence_top_at": "zone-boundary point k = (0.5, 0, 0)", "distance_to_the_next_valence_band_eV": 0.0}, "structure": {"cell": {"a": 6.698, "b": 6.986, "c": 9.426, "alpha": 89.45, "beta": 86.11, "gamma": 65.29}, "sites": [["C", "2i", 0.0052, 0.2544, 0.1767], ["C", "2i", 0.0062, 0.7426, 0.5577], ["C", "2i", 0.0754, 0.7765, 0.3204], ["C", "2i", 0.1364, 0.1901, 0.7102], ["C", "2i", 0.1697, 0.6839, 0.9289], ["C", "2i", 0.2089, 0.2295, 0.4614], ["C", "2i", 0.2801, 0.194, 0.5977], ["C", "2i", 0.3388, 0.6279, 0.6938], ["C", "2i", 0.3837, 0.5479, 0.8437], ["H", "2i", 0.1279, 0.6053, 0.019], ["H", "2i", 0.194, 0.7789, 0.2367], ["H", "2i", 0.1734, 0.8293, 0.9697], ["H", "2i", 0.1873, 0.1623, 0.8183], ["H", "2i", 0.3146, 0.2352, 0.3715], ["H", "2i", 0.38, 0.7618, 0.6732], ["H", "2i", 0.4218, 0.5096, 0.6103], ["H", "2i", 0.4133, 0.3817, 0.8491], ["H", "2i", 0.4475, 0.1692, 0.6156], ["H", "2i", 0.4739, 0.4343, 0.1202], ["N", "2i", 0.0969, 0.7038, 0.6913], ["N", "2i", 0.1468, 0.7439, 0.451], ["S", "2i", 0.2726, 0.1434, 0.1252]], "relaxed_in": "r²SCAN+rVV10", "starting_structure": "a measured one from the Crystallography Open Database"}, "ground_state": {"method": "r²SCAN+rVV10", "program": "dft", "energy_above_hull_meV_per_atom": 184, "magnetic_order": "none"}, "notes_on_the_results": {"notes": ["Holes, whose edge lies at the zone-boundary point k = (0.5, 0, 0): 4.78 mₑ at 2° from c, 16.1 at 10° from a and 92 at 10° from the normal to the ac plane, with a harmonic mean of 10.6. Their density-of-states mass, with all bands and valleys, is 11.8 mₑ. At the edge's own wavevector, the next band lies 0.10 eV lower. Among the states within 0.1 eV of the edge, that vertical distance falls to zero.", "The remaining notes are on the crystal's structure and ground state.", "Its volume ends 8% smaller than in the measured structure from which it began. The calculation leaves out thermal and zero-point expansion."], "on_the_method": {"known_error": "We have no test on crystals of molecules or on bands as narrow as its holes', whose masses depend strongly on the functional, and whose real carriers often hop as small polarons."}}, "run_times": {"this_property": ["r²SCAN+rVV10 single point with band energies, 5 runs (44 atoms, 24 k-points): from 10 s (bands at 74 k-points) to 22 s (bands at 320 k-points) on 16 vCPUs (AMD EPYC), summing to 87 s.", "BoltzTraP2, band interpolation and Boltzmann transport (44 atoms, 5 bands, 608 irreducible k-points): 8 s on 4 vCPUs (Intel Xeon).", "Together these used 24 vCPU-minutes."]}}